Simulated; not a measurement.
{"formula": "Sr2HfNbO6", "space_group": "P4/mmm", "property": "a calculation that gave no result", "of": {"calculation": "magnetocrystalline anisotropy", "settings": {"functional": "r2SCAN", "self-consistent": false}}, "method": {"name": "magnetocrystalline anisotropy, for the crystal as relaxed in r²SCAN", "program": "dft"}, "notes": ["The remaining notes are on the crystal's structure and ground state.", "Without a U, r²SCAN can turn an insulating oxide or halide with moments into a metal.", "r²SCAN can give a metal moments that are too large, or that the real one lacks, and can choose the wrong order."], "structure": {"cell": {"a": 4.076, "c": 8.181}, "sites": [["Sr", "2g", 0, 0, 0.2525], ["Hf", "1c", 0.5, 0.5, 0], ["Nb", "1d", 0.5, 0.5, 0.5], ["O", "2e", 0, 0.5, 0.5], ["O", "2f", 0, 0.5, 0], ["O", "2h", 0.5, 0.5, 0.2526]], "relaxed_in": "r²SCAN", "starting_structure": "a calculated one from the Alexandria database"}, "ground_state": {"method": "r²SCAN", "program": "dft", "energy_above_hull_meV_per_atom": 42, "magnetic_order": "antiferromagnetic"}, "notes_on_the_results": {"notes": ["The anisotropy is not settled, since the spins' response to spin–orbit coupling could not be solved."]}, "run_times": {"this_calculation": ["r²SCAN single point with force-theorem magnetic anisotropy, stopped by an error (20 atoms, 243 k-points, spin-polarised): 46 s on 16 vCPUs (AMD EPYC)."]}}